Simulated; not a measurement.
{"formula": "LaNi2Sb2", "space_group": "P4/nmm", "property": "orbital make-up of the electronic states", "method": {"name": "r²SCAN, with Löwdin's projections of the states", "program": "our DFT code", "known_error": "In our tests on 61 crystals, our DFT code and VASP agreed within 0.05 eV on a centre and 1 point on a share nine times in ten, but another choice of orbitals often changes a share by 10 to 60% of itself, and typically moves a centre by 0.1 eV, or by 0.3 for an early metal's d and 0.7 for a metal's p."}, "notes": ["Our DFT code projects the states on free atoms' orbitals, made orthogonal by Löwdin's method, and our own script averages over energy, so counts and shares are approximate.", "A shell's centre is the mean energy of the middle 80% of its filled states, over all its element's atoms, and its marks are the means around their 10% and 90% points. Its count includes its share of the bonds, so a formally empty shell has one too.", "Energies are from the Fermi level, and states are counted down to −12 eV, or −17 for La 5d, Sb 5s and Sb 5p. A shell may have gaps between its marks, so its centre is a mean and needn't be a level. Weight in a distant band can pull a mark far out, and the centre too.", "Densities of states are of both spins, and are converged to about 5%, except beside narrow peaks and in dips. Those at the Fermi level are averaged over about 0.1 eV, so beside a steep edge they take in its tail.", "The rest of the states lies in shells that aren't named, such as most elements' outer s, or in no orbital, as between the atoms. Most metals' empty p shells aren't projected on, so their neighbours' counts and shares take in part of that weight.", "The d shell of La is wide enough to take in part of the neighbours' states, so its weight in the filled states and at the Fermi level can be too high.", "The f shell of La is empty in the free atom, so its count is mixed in from other states, and its weight in the filled states and at the Fermi level depends much on the projection.", "These states are calculated without spin–orbit coupling, which would split Sb 5p."], "caution": "The crystal's structure or ground state is in some doubt; see the notes after the results.", "values": {"filled_shells": {"La 5d": {"electrons_per_atom": 2.3, "centre_eV": -2.75, "lower_mark_eV": null, "upper_mark_eV": -0.4}, "La 4f": {"electrons_per_atom": 0.2, "centre_eV": -1.72, "lower_mark_eV": -4.8, "upper_mark_eV": -0.2}, "Ni 3d": {"electrons_per_atom": 9.0, "centre_eV": -1.89, "lower_mark_eV": -3.4, "upper_mark_eV": -0.8}, "Sb 5s": {"electrons_per_atom": 1.6, "centre_eV": -10.02, "lower_mark_eV": -11.6, "upper_mark_eV": -5.4}, "Sb 5p": {"electrons_per_atom": 3.5, "centre_eV": -3.75, "lower_mark_eV": -6.0, "upper_mark_eV": -1.1}}, "states_at_the_fermi_level_per_eV_per_atom": 0.43, "mean_states_per_eV_per_atom_in_ranges_from_the_fermi_level": {"−1.5 to 0 eV": 0.97, "−0.3 to 0 eV": 0.55, "0 to 0.3 eV": 0.39, "0 to 1.5 eV": 0.36}, "shares_at_the_fermi_level_percent": {"Ni 3d": 46, "Sb 5p": 24, "La 5d": 18, "La 4f": 4, "Sb 5s": 3, "the rest": 6}, "states_at_the_fermi_level_per_eV_per_atom_of_its_element": {"La 5d": 0.39, "La 4f": 0.084, "Ni 3d": 0.5, "Sb 5s": 0.03, "Sb 5p": 0.26}}, "structure": {"origin_choice": 2, "cell": {"a": 4.499, "c": 10}, "sites": [["La", "2c", 0.25, 0.25, 0.2381], ["Ni", "2a", 0.75, 0.25, 0], ["Ni", "2c", 0.25, 0.25, 0.6207], ["Sb", "2b", 0.75, 0.25, 0.5], ["Sb", "2c", 0.25, 0.25, 0.8744]], "relaxed_in": "r²SCAN", "starting_structure": "a calculated one from the Open Quantum Materials Database"}, "ground_state": {"method": "r²SCAN", "program": "our DFT code", "energy_above_hull_meV_per_atom": 0, "magnetic_order": "none"}, "notes_on_the_results": {"notes": ["Part of La 5d lies far down, among the s bands, which pull its lower mark down to −8.2 eV, so that isn't given as a value.", "Within 1.5 eV of the Fermi level the density of states, per eV and atom and averaged over about 0.1 eV, is highest (2.51) at the lower end of that range. Within 1.5 eV of the Fermi level it is lowest (0.31) at +1.10 eV.", "The remaining notes are on the crystal's structure and ground state.", "Learned potentials relaxed some other structures of this formula and put them higher, and DFT didn't calculate them, so one may still be lower."]}, "run_times": {"this_property": ["Our DFT code, r²SCAN single point with density of states (10 atoms, 256 k-points, 1,575-point k-mesh for the density of states): 26 s on 16 vCPUs (AMD EPYC)."]}}